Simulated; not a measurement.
{"formula": "LaCeAg2O2Se2", "space_group": "P4mm", "property": "electric field gradients and quadrupole couplings", "method": {"name": "r²SCAN", "program": "dft", "known_error": "In our tests on 74 crystals, none a known magnet or with a U, 83 quadrupole couplings lay typically 10% from the measured ones, but small ones can be far off, and in four salts with nearly degenerate d orbitals Fe's Mössbauer splittings were mostly 1.6 to 3 times too large."}, "notes": ["The gradients are for atoms at rest. Vzz is the tensor's principal value of largest size. A coupling is the size of eQVzz/h, for the isotope's tabulated quadrupole moment Q (Stone, IAEA, INDC(NDS)-0833, 2021). A site's number counts its element's sites in the structure's order.", "Spin–orbit coupling is left out, which can move the gradients at and beside Ce. In our tests it moved some heavy elements' by next to nothing, and Bi's in Bi₂Se₃ by over half.", "The remaining notes are on the crystal's structure and ground state.", "r²SCAN leaves the 4f electron of trivalent Ce at the Fermi level, which can make an insulator a metal. A partly filled 4f shell has several states in r²SCAN, and a calculation can end in one that is up to 0.1 eV per atom above the lowest.", "Beside the open 4f shell of trivalent Ce, Eu or Yb, the gap in r²SCAN usually opens at the 4f levels, and was 4 to 8 times too narrow in our tests on five oxides.", "r²SCAN can choose the wrong magnetic order, or give one to a crystal that really has none."], "caution": "The crystal's structure or ground state is in some doubt; see the notes after the results.", "structure": {"cell": {"a": 4.111, "c": 9.4}, "sites": [["Ag", "2c", 0.5, 0, 0], ["La", "1a", 0, 0, 0.3736], ["Ce", "1b", 0.5, 0.5, 0.6286], ["O", "2c", 0.5, 0, 0.5035], ["Se", "1a", 0, 0, 0.8029], ["Se", "1b", 0.5, 0.5, 0.199]], "relaxed_in": "r²SCAN", "starting_structure": "a calculated one from the Open Quantum Materials Database"}, "values": {"sites": {"Ag": {"Vzz_1e21_V_per_m2": -1.81, "asymmetry": 0.45}, "La": {"Vzz_1e21_V_per_m2": 10.2, "asymmetry": 0.09, "Vzz_axis": "along c", "isotope": "139La", "quadrupole_coupling_size_MHz": 50.6, "highest_NQR_line_MHz": 10.8}, "Ce": {"Vzz_1e21_V_per_m2": null}, "O": {"Vzz_1e21_V_per_m2": -0.48, "asymmetry": 0.0, "isotope": "17O", "quadrupole_coupling_size_MHz": 0.295, "highest_NQR_line_MHz": 0.089}, "Se1": {"Vzz_1e21_V_per_m2": 9.32, "asymmetry": 0.1}, "Se2": {"Vzz_1e21_V_per_m2": 9.62, "asymmetry": 0.03}}}, "ground_state": {"method": "r²SCAN", "program": "dft", "energy_above_hull_meV_per_atom": 15, "magnetic_order": "antiferromagnetic", "kind_of_order_is_decided_in_this_method": false}, "notes_on_the_results": {"notes": ["In 10²¹ V/m², Vzz comes out as +10.5 (asymmetry 0.31) at Ce. That isn't given as a value, since the f shell may be partly filled, and this calculation can't be relied on for which of its orbitals are filled.", "The gradients are those of the magnetic state, whose order, uneven filling of the orbitals or slight distortion can give a site a gradient or an asymmetry that the structure's symmetry forbids. Where it makes a site's atoms differ, the largest is given. Vzz runs from −1.81 to −1.75 at Ag and from −0.48 to +0.38 at O. An NQR line leaves out the hyperfine field of that order, which would split it.", "The remaining notes are on the crystal's structure and ground state.", "The magnetic order is undecided, since the states that were compared may fill their orbitals differently."]}, "run_times": {"this_property": ["r²SCAN single point with electric field gradients (16 atoms, 120 k-points, spin-polarised): 62 s on 16 vCPUs (Intel Xeon)."]}}